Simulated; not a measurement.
{"formula": "TbAl3(BO3)4", "space_group": "R32", "property": "piezoelectric response", "method": {"name": "r²SCAN, from the Berry phases and stresses of strained cells, the Born charges and the vibrations at Γ, at 0 K", "program": "our DFT code", "known_error": "In our tests of r²SCAN on three crystals like wurtzite, d₃₃ was 2 to 20% from the measured one, and a soft crystal's coefficients, or those whose electrons' and atoms' parts largely cancel, can be much further off; none of those tests used our PAW files with 4f in the core."}, "notes": ["The coefficients are the independent ones of one domain, in Voigt's notation, with x along a and y in the plane of a and b. e is for a held strain, and d for a free crystal. Both change sign in the inverted crystal.", "The remaining notes are on the crystal's structure and ground state.", "Tb is calculated as trivalent, with its 4f electrons held in the core, so their moment and levels are left out. Its PAW file is pslibrary's, regenerated with an added f projector that was set by agreement with VASP.", "Tb's filled 4f level can really lie above the anions' bands, and narrow the gap greatly.", "The gap in r²SCAN is usually too narrow, unless a real 4f level lies inside it."], "structure": {"cell": {"a": 9.291, "c": 7.231}, "sites": [["Tb", "3a", 0, 0, 0], ["Al", "9d", 0.5558, 0, 0], ["B", "3b", 0, 0, 0.5], ["B", "9e", 0.4428, 0, 0.5], ["O", "9e", 0.5912, 0, 0.5], ["O", "9e", 0.8512, 0, 0.5], ["O", "18f", 0.0332, 0.2175, 0.1885]], "relaxed_in": "r²SCAN", "starting_structure": "a measured one from the Crystallography Open Database"}, "values": {"largest_longitudinal_e_C_per_m2": 0.96, "largest_longitudinal_d_pC_per_N": 5.9, "largest_shear_d_pC_per_N": 13.1, "size_of_hydrostatic_d_pC_per_N": 0.0, "largest_longitudinal_g_mV_m_per_N": 58.6, "largest_thickness_coupling_k2_percent": 2.5, "largest_shear_thickness_coupling_k2_percent": 11.5, "largest_clamped_film_e31f_C_per_m2": 1.58, "largest_harvesting_figure_GPa": 28.4, "e_C_per_m2": {"e11": 0.96, "e14": -0.35}, "d_pC_per_N": {"d11": 5.8, "d14": -8.6}, "elastic_constants_GPa": {"C11": 417, "C12": 215, "C13": 101, "C33": 275, "C44": 75.5, "C14": 25.8}}, "ground_state": {"method": "r²SCAN", "program": "our DFT code", "energy_above_hull_meV_per_atom": 0, "magnetic_order_without_4f_moments": "none"}, "notes_on_the_results": {"notes": ["The longitudinal e is largest in size along a, at +0.96 C/m². Of that, −0.25 comes from the electrons with the atoms held, and +1.21 from the atoms' shifts, to which the vibration at 105 cm⁻¹ (56% Tb, 30% O and 10% Al, by kinetic energy) gives +0.94.", "A plate's most nearly longitudinal thickness vibration has a coupling k² of up to 2.5%, with the plate's normal along a. Along it, the static permittivity with the cell held is 9.7, and the stiffness against stretching is 417 GPa. A shear thickness vibration's k² is up to 11.5%, with the normal along (x, y, z) = (0.00, −0.95, 0.30). Its motion is along (x, y, z) = (1.00, 0.00, 0.00), with an e of 0.97 C/m² in size and a stiffness at zero field of 84.1 GPa. The static permittivity along that normal is 9.9.", "In a film that its substrate holds in the plane, the transverse coefficient e₃₁,f, which is the charge on its faces for a stretch in the plane, is up to 1.58 C/m² in size, with the film's normal along a. With that normal, e₃₁,f is −1.58 C/m² for a stretch along (x, y, z) = (0.00, 0.96, 0.29), against −0.11 for one across that. Of the −1.58, +0.38 comes from the electrons with the atoms held, and −1.96 from the atoms' shifts, to which the vibration at 105 cm⁻¹ (56% Tb, 30% O and 10% Al, by kinetic energy) gives −1.54. The harvesting figure e₃₁,f²/ε is up to 28.4 GPa, with the normal along a, where the film's relative permittivity is 9.9.", "In size, the largest longitudinal d is 5.9 pC/N, along a. The largest voltage coefficient g of a plate with electrodes on its faces, which is d over the free crystal's permittivity, both along its normal, is 58.6 mV m/N, along a. The largest shear coefficient of any cut is 13.1 pC/N in size, with the field along (x, y, z) = (0.00, −0.95, 0.31), and the shear in a plane that contains the field. The crystal isn't polar, so an equal pressure on all sides gives no polarisation."]}, "run_times": {"this_property": ["Our DFT code, r²SCAN DFPT Γ-point phonons, permittivity and Born charges with their ground state (20 atoms, 4×4×4 k-mesh): 11 min on 4 vCPUs (AMD EPYC 9R45).", "Our DFT code, r²SCAN single point with Berry-phase polarisation, 5 runs (20 atoms, 5×5×5 k-mesh): 14 to 30 s each on 4 vCPUs (AMD EPYC), summing to 2.0 min.", "Together these used 54 vCPU-minutes."]}}